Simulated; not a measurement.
{"formula": "Sr2Rh3AgBi4", "space_group": "P-4m2", "property": "orbital make-up of the electronic states", "method": {"name": "r²SCAN+rVV10, with Löwdin's projections of the states", "program": "our DFT code", "known_error": "In our tests on 61 crystals, our DFT code and VASP agreed within 0.05 eV on a centre and 1 point on a share nine times in ten, but another choice of orbitals often changes a share by 10 to 60% of itself, and typically moves a centre by 0.1 eV, or by 0.3 for an early metal's d and 0.7 for a metal's p."}, "notes": ["Our DFT code projects the states on free atoms' orbitals, made orthogonal by Löwdin's method, and our own script averages over energy, so counts and shares are approximate.", "A shell's centre is the mean energy of the middle 80% of its filled states, over all its element's atoms, and its marks are the means around their 10% and 90% points. Its count includes its share of the bonds, so a formally empty shell has one too.", "Energies are from the Fermi level, and states are counted down to −12 eV, or −17 for Bi 6s and Bi 6p. A shell may have gaps between its marks, so its centre is a mean and needn't be a level. Weight in a distant band can pull a mark far out, and the centre too.", "Densities of states are of both spins, and are converged to about 5%, except beside narrow peaks and in dips. Those at the Fermi level are averaged over about 0.1 eV, so beside a steep edge they take in its tail.", "The rest of the states lies in shells that aren't named, such as most elements' outer s, or in no orbital, as between the atoms. Most metals' empty p shells aren't projected on, so their neighbours' counts and shares take in part of that weight.", "The empty d shell of Sr is projected on for the shares, and not for the counts.", "The d shell of Sr is wide enough to take in part of the neighbours' states, so its weight at the Fermi level can be too high.", "These states are calculated without spin–orbit coupling, which would split Bi 6p."], "structure": {"cell": {"a": 4.8, "c": 10.689}, "sites": [["Sr", "2g", 0, 0.5, 0.2466], ["Rh", "1a", 0, 0, 0], ["Rh", "2g", 0, 0.5, 0.6188], ["Ag", "1b", 0.5, 0.5, 0], ["Bi", "1c", 0.5, 0.5, 0.5], ["Bi", "1d", 0, 0, 0.5], ["Bi", "2g", 0, 0.5, 0.8665]], "relaxed_in": "r²SCAN+rVV10", "starting_structure": "a calculated one from the Alexandria database"}, "values": {"filled_shells": {"Rh 4d": {"electrons_per_atom": 8.6, "centre_eV": -2.05, "lower_mark_eV": -3.8, "upper_mark_eV": -0.7}, "Ag 4d": {"electrons_per_atom": 9.8, "centre_eV": -5.35, "lower_mark_eV": -5.7, "upper_mark_eV": -4.1}, "Bi 6s": {"electrons_per_atom": 1.7, "centre_eV": -11.38, "lower_mark_eV": -12.2, "upper_mark_eV": -6.9}, "Bi 6p": {"electrons_per_atom": 3.6, "centre_eV": -3.18, "lower_mark_eV": -5.3, "upper_mark_eV": -0.6}}, "states_at_the_fermi_level_per_eV_per_atom": 0.66, "mean_states_per_eV_per_atom_in_ranges_from_the_fermi_level": {"−1.5 to 0 eV": 0.79, "−0.3 to 0 eV": 0.68, "0 to 0.3 eV": 0.53, "0 to 1.5 eV": 0.39}, "shares_at_the_fermi_level_percent": {"Rh 4d": 42, "Bi 6p": 32, "Sr 4d": 13, "Bi 6s": 4, "Ag 4d": 2, "the rest": 6}, "states_at_the_fermi_level_per_eV_per_atom_of_its_element": {"Sr 4d": 0.44, "Rh 4d": 0.93, "Ag 4d": 0.1, "Bi 6s": 0.071, "Bi 6p": 0.54}}, "ground_state": {"method": "r²SCAN+rVV10", "program": "our DFT code", "energy_above_hull_meV_per_atom": 81, "magnetic_order": "none"}, "notes_on_the_results": {"notes": ["Within 1.5 eV of the Fermi level the density of states, per eV and atom and averaged over about 0.1 eV, is highest (1.09) at the lower end of that range. Within 1.5 eV of the Fermi level it is lowest (0.29) at +1.00 eV."]}, "run_times": {"this_property": ["Our DFT code, r²SCAN+rVV10 single point with density of states, 2 runs (10 atoms, 256 k-points, 1,176-point k-mesh for the density of states): 47 to 49 s each on 16 vCPUs (AMD EPYC).", "Of these, the runs added for the analysis of the shells (methods run: r²SCAN+rVV10) used 13 vCPU-minutes.", "Of these, the runs added for the analysis of the Fermi level (methods run: r²SCAN+rVV10) used 13 vCPU-minutes.", "A calculation may also rest on runs that weren't added for it."]}}